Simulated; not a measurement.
{"formula": "Ra3In2O6", "space_group": "I4/mmm", "property": "electric field gradients and quadrupole couplings", "method": {"name": "r²SCAN", "program": "dft", "known_error": "In our tests on 74 crystals, 83 quadrupole couplings of various elements lay typically 10% from the measured ones, and within 25% four times in five, though small ones can be far off."}, "notes": ["The gradients are for atoms at rest. Vzz is the tensor's principal value of largest size. A coupling is the size of eQVzz/h, for the isotope's tabulated quadrupole moment Q (Stone, IAEA, INDC(NDS)-0833, 2021). A site's number counts its element's sites in the structure's order.", "Spin–orbit coupling is left out, which can move the gradients at and beside In. In our tests it moved some heavy elements' by next to nothing, and Bi's in Bi₂Se₃ by over half.", "We haven't compared a gradient at Ra1 and Ra2 with measurement, so the known error doesn't cover it.", "The remaining notes are on the crystal's structure and ground state.", "Nearly all the compounds of Ra from which the hull is built are copies of like elements' compounds, so a missing competing phase is likelier than usual.", "The gap of an oxide of Zn, Cd, In or tetravalent Sn in r²SCAN is often half the real one."], "values": {"sites": {"Ra1": {"Vzz_1e21_V_per_m2": -42.8, "asymmetry": 0.0}, "Ra2": {"Vzz_1e21_V_per_m2": -14.8, "asymmetry": 0.0}, "In": {"Vzz_1e21_V_per_m2": 3.3, "asymmetry": 0.0, "Vzz_axis": "along c (towards a neighbouring O)", "isotope": "115In", "quadrupole_coupling_size_MHz": 61.6, "highest_NQR_line_MHz": 10.3}, "O1": {"Vzz_1e21_V_per_m2": 4.68, "asymmetry": 0.0, "isotope": "17O", "quadrupole_coupling_size_MHz": 2.9, "highest_NQR_line_MHz": 0.869}, "O2": {"Vzz_1e21_V_per_m2": 9.78, "asymmetry": 0.43, "isotope": "17O", "quadrupole_coupling_size_MHz": 6.05, "highest_NQR_line_MHz": 1.76}}}, "structure": {"cell": {"a": 4.248, "c": 22.428}, "sites": [["Ra", "2a", 0, 0, 0], ["Ra", "4e", 0, 0, 0.1832], ["In", "4e", 0, 0, 0.3971], ["O", "4e", 0, 0, 0.3042], ["O", "8g", 0, 0.5, 0.0853]], "relaxed_in": "r²SCAN", "starting_structure": "a guess, made by putting other elements into another crystal's structure, with its cell estimated from like compounds, by learned potentials and a fit to DFT's volumes"}, "ground_state": {"method": "r²SCAN", "program": "dft", "energy_above_hull_meV_per_atom": 0, "magnetic_order": "none"}, "notes_on_the_results": {"notes": ["By Löwdin's projections, In's p orbital along the axis of Vzz holds 0.41 electrons, and the two across it 0.42 each on average. These counts move charge from anions to cations, so they compare only between sites with like neighbours, and to about 0.03 electron. In our tests an imbalance of under 0.2 electron followed the gradient poorly."]}, "run_times": {"this_property": ["r²SCAN single point with electric field gradients (11 atoms, 243 k-points): 14 s on 4 vCPUs (Intel Xeon).", "r²SCAN single point (11 atoms, 243 k-points): 18 s on 4 vCPUs (Intel Xeon).", "Together these used 2.1 vCPU-minutes."]}}